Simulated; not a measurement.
{"formula": "YNi8In3", "space_group": "R3m", "property": "plasma frequency and Fermi velocity", "method": {"name": "r²SCAN", "program": "The DFT code and BoltzTraP2 26.3.1", "known_error": "In our tests on 28 metals, its plasma frequencies missed the measured ones by 13% in the median and were mostly too high, most of all in the magnets Fe and FeSn, at 1.7 and 2.6 times the measured."}, "notes": ["BoltzTraP2 interpolated the bands from 396 irreducible k-points. The sums over the Fermi surface are at 300 K, without spin–orbit coupling. The plasma frequency is Drude's, unscreened. All electrons are taken to have one mean free path λ, which isn't calculated. Correlations that make electrons heavier are left out."], "values": {"plasma_frequency_eV": 3.28, "rms_fermi_velocity_1e5_m_per_s": 2.68, "resistivity_times_mean_free_path_1e-16_ohm_m2": 12.9, "lowest_plasma_frequency_eV": 2.8, "highest_plasma_frequency_eV": 3.49, "resistivity_times_mean_free_path_along_best_axis_1e-16_ohm_m2": 11.6, "resistivity_times_mean_free_path_along_worst_axis_1e-16_ohm_m2": 16.6}, "structure": {"cell": {"a": 4.895, "c": 24.179}, "sites": [["Y", "3a", 0, 0, 0], ["Ni", "3a", 0, 0, 0.1882], ["Ni", "3a", 0, 0, 0.6886], ["Ni", "9b", 0.165, 0.835, 0.7728], ["Ni", "9b", 0.1668, 0.8332, 0.27], ["In", "3a", 0, 0, 0.3799], ["In", "3a", 0, 0, 0.5023], ["In", "3a", 0, 0, 0.8741]], "relaxed_in": "r²SCAN", "starting_structure": "a calculated one from the Alexandria database"}, "ground_state": {"method": "r²SCAN", "program": "dft", "energy_above_hull_meV_per_atom": 66, "magnetic_order": "none"}, "notes_on_the_results": {"notes": ["The plasma frequency is 3.49 eV in the ab plane and 2.80 along c, with a root mean square of 3.28. On their own k-mesh, these sums have 0.80 states per eV and atom at the Fermi level.", "The resistivity times λ is 11.6 × 10⁻¹⁶ Ω m² in the ab plane and 16.6 along c, with a harmonic mean of 12.9."]}, "run_times": {"this_property": ["r²SCAN single point with band energies (12 atoms, 256 k-points, bands at 58 k-points): 25 s on 4 vCPUs (AMD EPYC).", "r²SCAN single point with band energies, 4 runs (12 atoms, 256 k-points): from 15 s (bands at 132 k-points) to 33 s (bands at 320 k-points) on 16 vCPUs (AMD EPYC), summing to 1.8 min.", "BoltzTraP2, band interpolation and Boltzmann transport, 3 runs (12 atoms): from 4 s (9 bands, 58 irreducible k-points) to 5 s (10 bands, 396 irreducible k-points) on 4 vCPUs (Intel Xeon), summing to 13 s.", "Together these used 31 vCPU-minutes."]}}